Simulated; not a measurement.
{"series": "Responses to fields and strains: Wurtzites with 1 Hf on cation sites and 1 C on anion sites, in a cell of 48 formula units, stress-free", "what_changes": "the host", "about": "These values are gathered from the members' own records, and the series may have further members that aren't given here. A pair of members is compared in the methods that have both. The methods disagree on it if two put it in opposite orders, each by more than any stated margin, and it's otherwise too close to tell if one is within that margin. Signs are counted likewise. A percentage is null where the mean size is within the margin. Agreement between methods doesn't show that they're right.", "quantities": [{"quantity": "the wurtzite phase's static permittivity along c", "methods_and_checks": ["DFT, for one domain at 0 K, from structures that the learned potential PET-MAD proposed. Each functional has its own relaxations. Against measurements, the static permittivity of stress-free cells in r²SCAN+rVV10 had errors of −35 to +15% (9 values) in AlN and its alloys."], "members": [{"member": "AlN", "r²SCAN+rVV10": 10.16, "r²SCAN": 10.21, "PBEsol": 10.94, "LDA": 10.65, "HSE06": 10.15}, {"member": "Al0.75Sc0.25N", "r²SCAN+rVV10": 12.8, "r²SCAN": 12.79, "PBEsol": 13.74, "LDA": 13.53, "HSE06": 12.7}, {"member": "Al0.67Sc0.33N", "r²SCAN+rVV10": 13.85, "r²SCAN": 13.78, "PBEsol": 15.02, "LDA": 14.92, "HSE06": 13.7}], "agreement": {"margin": 0.05, "all methods": {"on_each_member's_sign": {"agree": 3, "disagree": 0}, "on_each_pair's_order": {"agree": 3, "disagree": 0}}, "r²SCAN against r²SCAN+rVV10": {"on_each_member's_sign": {"agree": 3, "disagree": 0}, "on_each_pair's_order": {"agree": 3, "disagree": 0}, "mean_difference": -0.01, "mean_absolute_difference_as_percent_of_the_mean_size": 0.4, "mean_absolute_difference_in_changes_between_members_as_percent_of_their_mean_size": 3.3}, "PBEsol against r²SCAN+rVV10": {"on_each_member's_sign": {"agree": 3, "disagree": 0}, "on_each_pair's_order": {"agree": 3, "disagree": 0}, "mean_difference": 0.963, "mean_absolute_difference_as_percent_of_the_mean_size": 7.9, "mean_absolute_difference_in_changes_between_members_as_percent_of_their_mean_size": 10.6}, "LDA against r²SCAN+rVV10": {"on_each_member's_sign": {"agree": 3, "disagree": 0}, "on_each_pair's_order": {"agree": 3, "disagree": 0}, "mean_difference": 0.763, "mean_absolute_difference_as_percent_of_the_mean_size": 6.2, "mean_absolute_difference_in_changes_between_members_as_percent_of_their_mean_size": 15.7}, "HSE06 against r²SCAN+rVV10": {"on_each_member's_sign": {"agree": 3, "disagree": 0}, "on_each_pair's_order": {"agree": 3, "disagree": 0}, "mean_difference": -0.0867, "mean_absolute_difference_as_percent_of_the_mean_size": 0.7, "mean_absolute_difference_in_changes_between_members_as_percent_of_their_mean_size": 3.8}}}, {"quantity": "the wurtzite phase's e33, in C/m²", "methods_and_checks": ["DFT, for one domain at 0 K, from structures that the learned potential PET-MAD proposed. Each functional has its own relaxations. Against measurements, the constants e of stress-free cells in r²SCAN+rVV10 had errors of −13 to +24% (14 values) in AlN and its alloys."], "members": [{"member": "AlN", "r²SCAN+rVV10": 1.74, "r²SCAN": 1.7, "PBEsol": 1.83, "LDA": 1.88, "HSE06": 1.75}, {"member": "Al0.75Sc0.25N", "r²SCAN+rVV10": 2.42, "r²SCAN": 2.34, "PBEsol": 2.57, "LDA": 2.71, "HSE06": 2.44}, {"member": "Al0.67Sc0.33N", "r²SCAN+rVV10": 2.76, "r²SCAN": 2.63, "PBEsol": 2.97, "LDA": 3.15, "HSE06": 2.77}], "agreement": {"margin": 0.015, "all methods": {"on_each_member's_sign": {"agree": 3, "disagree": 0}, "on_each_pair's_order": {"agree": 3, "disagree": 0}}, "r²SCAN against r²SCAN+rVV10": {"on_each_member's_sign": {"agree": 3, "disagree": 0}, "on_each_pair's_order": {"agree": 3, "disagree": 0}, "mean_difference": -0.0833, "mean_absolute_difference_as_percent_of_the_mean_size": 3.6, "mean_absolute_difference_in_changes_between_members_as_percent_of_their_mean_size": 8.8}, "PBEsol against r²SCAN+rVV10": {"on_each_member's_sign": {"agree": 3, "disagree": 0}, "on_each_pair's_order": {"agree": 3, "disagree": 0}, "mean_difference": 0.15, "mean_absolute_difference_as_percent_of_the_mean_size": 6.5, "mean_absolute_difference_in_changes_between_members_as_percent_of_their_mean_size": 11.8}, "LDA against r²SCAN+rVV10": {"on_each_member's_sign": {"agree": 3, "disagree": 0}, "on_each_pair's_order": {"agree": 3, "disagree": 0}, "mean_difference": 0.273, "mean_absolute_difference_as_percent_of_the_mean_size": 11.8, "mean_absolute_difference_in_changes_between_members_as_percent_of_their_mean_size": 24.5}, "HSE06 against r²SCAN+rVV10": {"on_each_member's_sign": {"agree": 3, "disagree": 0}, "on_each_pair's_order": {"agree": 3, "disagree": 0}, "mean_difference": 0.0133, "mean_absolute_difference_as_percent_of_the_mean_size": 0.6, "mean_absolute_difference_in_changes_between_members_as_percent_of_their_mean_size": 1.0}}}, {"quantity": "the wurtzite phase's d33 with its plane clamped, in pm/V", "methods_and_checks": ["DFT, for one domain at 0 K, from structures that the learned potential PET-MAD proposed. Each functional has its own relaxations. Against measurements, the constants d of stress-free cells in r²SCAN+rVV10 had errors of −22 to +28% (9 values) in AlN and its alloys."], "members": [{"member": "AlN", "r²SCAN+rVV10": 4.7, "r²SCAN": 4.61, "PBEsol": 5.4, "LDA": 5.31, "HSE06": 4.77}, {"member": "Al0.75Sc0.25N", "r²SCAN+rVV10": 10.31, "r²SCAN": 9.85, "PBEsol": 12.25, "LDA": 12.57, "HSE06": 10.52}, {"member": "Al0.67Sc0.33N", "r²SCAN+rVV10": 14.0, "r²SCAN": 13.11, "PBEsol": 17.22, "LDA": 17.99, "HSE06": 14.25}], "agreement": {"margin": 0.05, "all methods": {"on_each_member's_sign": {"agree": 3, "disagree": 0}, "on_each_pair's_order": {"agree": 3, "disagree": 0}}, "r²SCAN against r²SCAN+rVV10": {"on_each_member's_sign": {"agree": 3, "disagree": 0}, "on_each_pair's_order": {"agree": 3, "disagree": 0}, "mean_difference": -0.48, "mean_absolute_difference_as_percent_of_the_mean_size": 5.0, "mean_absolute_difference_in_changes_between_members_as_percent_of_their_mean_size": 8.6}, "PBEsol against r²SCAN+rVV10": {"on_each_member's_sign": {"agree": 3, "disagree": 0}, "on_each_pair's_order": {"agree": 3, "disagree": 0}, "mean_difference": 1.95, "mean_absolute_difference_as_percent_of_the_mean_size": 20.2, "mean_absolute_difference_in_changes_between_members_as_percent_of_their_mean_size": 27.1}, "LDA against r²SCAN+rVV10": {"on_each_member's_sign": {"agree": 3, "disagree": 0}, "on_each_pair's_order": {"agree": 3, "disagree": 0}, "mean_difference": 2.29, "mean_absolute_difference_as_percent_of_the_mean_size": 23.6, "mean_absolute_difference_in_changes_between_members_as_percent_of_their_mean_size": 36.3}, "HSE06 against r²SCAN+rVV10": {"on_each_member's_sign": {"agree": 3, "disagree": 0}, "on_each_pair's_order": {"agree": 3, "disagree": 0}, "mean_difference": 0.177, "mean_absolute_difference_as_percent_of_the_mean_size": 1.8, "mean_absolute_difference_in_changes_between_members_as_percent_of_their_mean_size": 1.9}}}, {"quantity": "the wurtzite phase's thickness coupling kt², in %", "methods_and_checks": ["DFT, for one domain at 0 K, from structures that the learned potential PET-MAD proposed. Each functional has its own relaxations. Against measurements, the coupling of stress-free cells in r²SCAN+rVV10 had errors of −4 to +94% (7 values) in AlN and its alloys."], "members": [{"member": "AlN", "r²SCAN+rVV10": 8.3, "r²SCAN": 8.0, "PBEsol": 9.3, "LDA": 9.6, "HSE06": 8.5}, {"member": "Al0.75Sc0.25N", "r²SCAN+rVV10": 18.1, "r²SCAN": 16.9, "PBEsol": 20.6, "LDA": 22.1, "HSE06": 18.6}, {"member": "Al0.67Sc0.33N", "r²SCAN+rVV10": 23.9, "r²SCAN": 22.0, "PBEsol": 27.8, "LDA": 30.0, "HSE06": 24.6}], "agreement": {"margin": 0.15, "all methods": {"on_each_member's_sign": {"agree": 3, "disagree": 0}, "on_each_pair's_order": {"agree": 3, "disagree": 0}}, "r²SCAN against r²SCAN+rVV10": {"on_each_member's_sign": {"agree": 3, "disagree": 0}, "on_each_pair's_order": {"agree": 3, "disagree": 0}, "mean_difference": -1.13, "mean_absolute_difference_as_percent_of_the_mean_size": 6.8, "mean_absolute_difference_in_changes_between_members_as_percent_of_their_mean_size": 10.3}, "PBEsol against r²SCAN+rVV10": {"on_each_member's_sign": {"agree": 3, "disagree": 0}, "on_each_pair's_order": {"agree": 3, "disagree": 0}, "mean_difference": 2.47, "mean_absolute_difference_as_percent_of_the_mean_size": 14.7, "mean_absolute_difference_in_changes_between_members_as_percent_of_their_mean_size": 18.6}, "LDA against r²SCAN+rVV10": {"on_each_member's_sign": {"agree": 3, "disagree": 0}, "on_each_pair's_order": {"agree": 3, "disagree": 0}, "mean_difference": 3.8, "mean_absolute_difference_as_percent_of_the_mean_size": 22.7, "mean_absolute_difference_in_changes_between_members_as_percent_of_their_mean_size": 30.8}, "HSE06 against r²SCAN+rVV10": {"on_each_member's_sign": {"agree": 3, "disagree": 0}, "on_each_pair's_order": {"agree": 3, "disagree": 0}, "mean_difference": 0.467, "mean_absolute_difference_as_percent_of_the_mean_size": 2.8, "mean_absolute_difference_in_changes_between_members_as_percent_of_their_mean_size": 3.2}}}, {"quantity": "the wurtzite phase's C33, in GPa", "methods_and_checks": ["DFT, for one domain at 0 K, from structures that the learned potential PET-MAD proposed. Each functional has its own relaxations. Against measurements, the stiffness of stress-free cells in r²SCAN+rVV10 had errors of −16 to +14% (19 values) in AlN and its alloys."], "members": [{"member": "AlN", "r²SCAN+rVV10": 369.0, "r²SCAN": 368.0, "PBEsol": 339.0, "LDA": 355.0, "HSE06": 366.0}, {"member": "Al0.75Sc0.25N", "r²SCAN+rVV10": 235.0, "r²SCAN": 237.0, "PBEsol": 210.0, "LDA": 215.0, "HSE06": 232.0}, {"member": "Al0.67Sc0.33N", "r²SCAN+rVV10": 197.0, "r²SCAN": 201.0, "PBEsol": 172.0, "LDA": 175.0, "HSE06": 195.0}], "agreement": {"margin": 1.5, "all methods": {"on_each_member's_sign": {"agree": 3, "disagree": 0}, "on_each_pair's_order": {"agree": 3, "disagree": 0}}, "r²SCAN against r²SCAN+rVV10": {"on_each_member's_sign": {"agree": 3, "disagree": 0}, "on_each_pair's_order": {"agree": 3, "disagree": 0}, "mean_difference": 1.67, "mean_absolute_difference_as_percent_of_the_mean_size": 0.9, "mean_absolute_difference_in_changes_between_members_as_percent_of_their_mean_size": 2.9}, "PBEsol against r²SCAN+rVV10": {"on_each_member's_sign": {"agree": 3, "disagree": 0}, "on_each_pair's_order": {"agree": 3, "disagree": 0}, "mean_difference": -26.7, "mean_absolute_difference_as_percent_of_the_mean_size": 10.0, "mean_absolute_difference_in_changes_between_members_as_percent_of_their_mean_size": 2.9}, "LDA against r²SCAN+rVV10": {"on_each_member's_sign": {"agree": 3, "disagree": 0}, "on_each_pair's_order": {"agree": 3, "disagree": 0}, "mean_difference": -18.7, "mean_absolute_difference_as_percent_of_the_mean_size": 7.0, "mean_absolute_difference_in_changes_between_members_as_percent_of_their_mean_size": 4.7}, "HSE06 against r²SCAN+rVV10": {"on_each_member's_sign": {"agree": 3, "disagree": 0}, "on_each_pair's_order": {"agree": 3, "disagree": 0}, "mean_difference": -2.67, "mean_absolute_difference_as_percent_of_the_mean_size": 1.0, "mean_absolute_difference_in_changes_between_members_as_percent_of_their_mean_size": 0.6}}}]}